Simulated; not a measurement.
{"material": "Ag(111) on MgCO₃(10−14) (calcite structure)", "family": "metal films on oxides and halides", "design": {"metal": "Ag(111)", "substrate": "MgCO3(10-14)"}, "interface": "Ag(111) on MgCO₃(10−14) (calcite structure)", "metal_structure": "fcc", "model": "A clean film on a clean face, at 0 K. It is strained to a common cell with at least six of its atoms to a layer, and never to a smaller one or a multiple of that, even where the two lattices match, so it usually meets the face at many different sites. The work of adhesion is the work to part them, or twice the metal's surface energy if that is less. The contact angle follows from it by the Young–Dupré equation.", "method": "r²SCAN+rVV10 with PAW at 450 eV, in the DFT code. The learned potential PET-MAD searched for the face's reconstruction and the film's placing, and DFT relaxed the lowest that it found, with the ceramic's lower half held and the film's outer layers rigid. There is no dipole correction. Each material's crystal and surface energy, and an insulator's band edges, were calculated once beforehand, and aren't among this design's timed runs.", "check_against_measurements": {"summary": "The work of adhesion was compared with published wetting, mostly read at second hand (Harding 1970, Ogino 1973, Li 1992, Gladkikh 2015, and others). Nearly all is of liquid drops, whose works were divided by 0.78, the median ratio of the liquids' measured tensions to the calculated surface energies. On 46 pairs, changes were 0.73 J/m² off, against 0.84 for predicting none, but changes of substrate alone were no better than predicting none, and Fe, Co and Ni on silica came out about 1 J/m² too low. So the least change is supported only for a change of metal. A single contact angle, fitted to all pairs, does better, at 0.60. Pairs that reacted in the laboratory were left out, though some are allowed here, such as Ti on MgO. The angle was not scored, and the height and the barrier are unchecked. Three pairs that were found later, on Y₂O₃ and BaTiO₃, were missed by 0.4 to 0.6 J/m², and leave those figures nearly as they are. Only 16 of the listed crystals were compared, so the rest are unchecked, as are films of Sb, Bi and compounds.", "properties": {"work of adhesion": {"bar": "missed, with an error in a change of 0.73 J/m² where at most 0.45 was allowed, and 73% of signs right where 80% were needed", "least_change_taken_as_resolved": "0.8 J/m²"}}, "failed": {"a work of adhesion's change between two substrates": "an error in a change of 0.68 J/m², against a bar of 0.45 and 0.60 for predicting no change"}}, "work_of_adhesion_J_per_m2": 0.43, "work_to_part_J_per_m2": 0.43, "work_to_part_before_sides_relax_J_per_m2": 0.45, "work_to_part_by_PET_MAD_J_per_m2": 0.2, "given_back_as_sides_relax_J_per_m2": {"film": 0.0, "ceramic": 0.01}, "contact_angle_degrees": 131, "metal_surface_energy_J_per_m2": 1.24, "ceramic_surface_energy_mean_of_both_faces_J_per_m2": 0.78, "first_layer_above_highest_ceramic_atom_angstrom": 2.65, "first_layer_to_nearest_ceramic_atom": {"Ag–O": {"least_angstrom": 2.63, "mean_angstrom": 3.09, "film_atoms": 14, "film_atoms_near_the_least": 4, "near_means_within_angstrom": 0.35}, "Ag–Mg": {"least_angstrom": 3.51, "mean_angstrom": 3.83, "film_atoms": 14, "film_atoms_near_the_least": 8, "near_means_within_angstrom": 0.35}, "Ag–C": {"least_angstrom": 3.37, "mean_angstrom": 3.74, "film_atoms": 14, "film_atoms_near_the_least": 7, "near_means_within_angstrom": 0.35}}, "in_the_top_angstrom_of_a_cell_of_the_bare_face": "4 O, 2 C and 2 Mg", "area_angstrom2": 101.0, "film_principal_strains": [0.0508, -0.0449], "angle_as_laid_between_film_shortest_in_plane_bond_and_face_shortest_repeat_degrees": 9.9, "k_mesh": [4, 2, 1], "electron_barrier_with_HSE06_edges_eV": 2.73, "ceramic_HSE06_gap_on_its_mesh_eV": 7.18, "barrier_range_over_the_middle_atoms_eV": 0.09, "barrier_definition": "The bulk's HSE06 conduction edge, lined up on the electrostatic potential at the slab's middle atoms, less the slab's r²SCAN+rVV10 Fermi level. The range is the span of those atoms' line-ups. That span is between single sites of a thin, relaxed slab, and isn't the mean's error. In 173 test designs the innermost atoms alone moved the mean by at most about 0.25 eV.", "bulk_HSE06_and_r2SCAN_edges_seconds_on_16_CPUs": 46, "crystals": ["MgCO₃ is indexed in R-3c, with a = 4.626 Å, c = 14.847 Å, as DFT relaxed it. It started from the Crystallography Open Database's entry 9000971, which PET-MAD relaxed first."], "structure_relaxed_by_PET_MAD": {"cell_angstrom": [[-6.146, -3.904, 0.0], [7.441, -11.713, 0.0], [0.0, 0.0, 30.396]], "elements": ["O", "O", "O", "O", "O", "O", "Mg", "Mg", "Mg", "C", "C", "C", "Mg", "Mg", "Mg", "O", "O", "O", "C", "C", "C", "O", "O", "O", "O", "O", "O", "O", "O", "O", "O", "O", "O", "O", "O", "O", "Mg", "Mg", "Mg", "C", "C", "C", "Mg", "Mg", "Mg", "C", "C", "C", "O", "O", "O", "O", "O", "O", "O", "O", "O", "O", "O", "O", "O", "O", "O", "O", "O", "O", "Mg", "Mg", "Mg", "C", "C", "C", "Mg", "Mg", "Mg", "C", "C", "C", "O", "O", "O", "O", "O", "O", "O", "O", "O", "O", "O", "O", "O", "O", "O", "O", "O", "O", "Mg", "Mg", "Mg", "C", "C", "C", "Mg", "Mg", "Mg", "C", "C", "C", "O", "O", "O", "O", "O", "O", "O", "O", "O", "O", "O", "O", "Ag", "Ag", "Ag", "Ag", "Ag", "Ag", "Ag", "Ag", "Ag", "Ag", "Ag", "Ag", "Ag", "Ag", "Ag", "Ag", "Ag", "Ag", "Ag", "Ag", "Ag", "Ag", "Ag", "Ag", "Ag", "Ag", "Ag", "Ag", "Ag", "Ag", "Ag", "Ag", "Ag", "Ag", "Ag", "Ag", "Ag", "Ag", "Ag", "Ag", "Ag", "Ag", "Ag", "Ag", "Ag", "Ag", "Ag", "Ag", "Ag", "Ag", "Ag", "Ag", "Ag", "Ag", "Ag", "Ag"], "positions_angstrom": [[-0.12, -7.448, 5.5], [-2.6, -3.544, 5.5], [2.36, -11.353, 5.5], [3.719, -6.702, 5.5], [1.239, -2.798, 5.5], [6.199, -10.607, 5.5], [0.7, -10.555, 6.334], [-1.781, -6.651, 6.334], [-4.261, -2.746, 6.334], [0.936, -7.577, 6.169], [-1.545, -3.673, 6.169], [3.416, -11.482, 6.169], [3.736, -8.545, 6.333], [1.256, -4.64, 6.333], [6.216, -12.449, 6.333], [-2.785, -8.493, 6.12], [-5.265, -4.589, 6.12], [-0.305, -12.398, 6.12], [-2.095, -9.597, 6.169], [-4.575, -5.692, 6.169], [0.385, -13.501, 6.169], [1.641, -8.671, 6.12], [-0.839, -4.767, 6.12], [4.121, -12.576, 6.12], [-1.046, -9.633, 6.952], [-3.526, -5.728, 6.952], [1.434, -13.537, 6.952], [1.349, -6.612, 6.953], [-1.131, -2.708, 6.953], [3.829, -10.517, 6.953], [3.659, -7.862, 8.246], [1.178, -3.957, 8.246], [6.139, -11.766, 8.246], [-1.194, -7.012, 8.247], [-3.675, -3.108, 8.247], [1.286, -10.917, 8.247], [1.916, -6.986, 8.938], [-0.565, -3.082, 8.938], [4.396, -10.891, 8.938], [4.709, -7.964, 8.981], [2.228, -4.06, 8.981], [7.189, -11.869, 8.981], [-1.143, -8.962, 8.938], [-3.623, -5.058, 8.938], [1.338, -12.867, 8.938], [1.639, -9.923, 8.982], [-0.841, -6.018, 8.982], [-3.321, -2.114, 8.982], [0.95, -8.84, 8.958], [-1.53, -4.935, 8.958], [3.431, -12.744, 8.958], [2.916, -5.144, 8.958], [0.436, -1.239, 8.958], [5.396, -9.048, 8.958], [0.198, -6.115, 9.723], [-2.282, -2.211, 9.723], [2.678, -10.02, 9.723], [-1.084, -10.888, 9.723], [-3.564, -6.983, 9.723], [1.397, -14.792, 9.723], [2.523, -7.36, 10.947], [0.043, -3.457, 10.944], [5.004, -11.264, 10.947], [-1.226, -8.252, 10.947], [-3.707, -4.349, 10.942], [1.254, -12.157, 10.947], [-0.474, -11.269, 11.682], [-2.953, -7.364, 11.683], [-5.435, -3.459, 11.68], [-0.197, -8.339, 11.697], [-2.676, -4.434, 11.689], [2.283, -12.245, 11.697], [2.59, -9.304, 11.684], [0.112, -5.398, 11.681], [5.072, -13.205, 11.681], [2.881, -6.393, 11.698], [0.402, -2.488, 11.692], [5.361, -10.296, 11.698], [2.197, -5.308, 11.75], [-0.282, -1.403, 11.74], [4.678, -9.21, 11.743], [0.494, -9.42, 11.745], [-1.983, -5.514, 11.739], [2.977, -13.324, 11.743], [3.934, -6.508, 12.436], [1.455, -2.602, 12.428], [6.412, -10.411, 12.437], [0.145, -7.337, 12.433], [-2.333, -3.431, 12.423], [2.624, -11.244, 12.437], [-2.391, -7.732, 13.75], [-4.877, -3.826, 13.736], [0.085, -11.637, 13.753], [2.485, -8.642, 13.736], [0.015, -4.732, 13.746], [4.975, -12.536, 13.744], [0.746, -7.69, 14.324], [-1.735, -3.792, 14.31], [3.226, -11.603, 14.329], [3.527, -8.675, 14.508], [1.046, -4.758, 14.529], [6.013, -12.583, 14.518], [-2.286, -9.713, 14.325], [-4.761, -5.802, 14.313], [0.192, -13.626, 14.331], [0.491, -10.685, 14.53], [-1.984, -6.771, 14.52], [-4.463, -2.875, 14.514], [-0.198, -9.589, 14.605], [-2.68, -5.677, 14.586], [2.281, -13.496, 14.602], [1.745, -5.849, 14.619], [-0.732, -1.962, 14.581], [4.226, -9.766, 14.581], [-0.919, -6.897, 15.199], [-3.395, -3.012, 15.183], [1.559, -10.826, 15.207], [3.85, -7.654, 15.188], [1.372, -3.728, 15.197], [6.346, -11.568, 15.206], [-5.245, -7.103, 17.765], [-9.734, -8.772, 17.805], [-8.056, -6.54, 17.817], [-4.097, -9.888, 17.816], [-2.419, -7.676, 17.842], [-6.925, -9.332, 17.775], [-2.92, -12.658, 17.822], [-1.27, -10.418, 17.828], [-5.738, -12.116, 17.852], [-1.774, -15.428, 17.818], [-0.106, -13.209, 17.86], [-4.594, -14.886, 17.76], [1.043, -16.003, 17.75], [-3.434, -17.659, 17.805], [-6.861, -7.664, 20.155], [-5.215, -5.424, 20.135], [-9.684, -7.097, 20.178], [-5.717, -10.43, 20.179], [-4.051, -8.204, 20.174], [-8.535, -9.881, 20.176], [-4.541, -13.244, 20.174], [-2.896, -10.999, 20.186], [-7.372, -12.673, 20.199], [-3.407, -16.015, 20.159], [-1.729, -13.785, 20.193], [-0.066, -11.546, 20.182], [-0.58, -16.578, 20.168], [1.098, -14.365, 20.172], [-8.49, -8.228, 22.543], [-6.826, -5.997, 22.543], [-5.162, -3.766, 22.543], [-7.334, -11.017, 22.543], [-5.67, -8.786, 22.543], [-4.007, -6.555, 22.543], [-6.179, -13.806, 22.543], [-4.515, -11.575, 22.543], [-2.851, -9.344, 22.543], [-5.023, -16.595, 22.543], [-3.36, -14.364, 22.543], [-1.696, -12.132, 22.543], [-2.204, -17.152, 22.543], [-0.54, -14.921, 22.543], [-5.501, -7.112, 24.896], [-9.984, -8.786, 24.896], [-8.32, -6.555, 24.896], [-4.346, -9.901, 24.896], [-2.682, -7.67, 24.896], [-7.165, -9.344, 24.896], [-3.19, -12.69, 24.896], [-1.526, -10.459, 24.896], [-6.009, -12.132, 24.896], [-2.035, -15.479, 24.896], [-0.371, -13.248, 24.896], [-4.854, -14.921, 24.896], [0.784, -16.037, 24.896], [-3.698, -17.71, 24.896]]}, "structure_relaxed_by_DFT": {"cell_angstrom": [[-6.146, -3.904, 0.0], [7.441, -11.713, 0.0], [0.0, 0.0, 30.396]], "elements": ["O", "O", "O", "O", "O", "O", "Mg", "Mg", "Mg", "C", "C", "C", "Mg", "Mg", "Mg", "O", "O", "O", "C", "C", "C", "O", "O", "O", "O", "O", "O", "O", "O", "O", "O", "O", "O", "O", "O", "O", "Mg", "Mg", "Mg", "C", "C", "C", "Mg", "Mg", "Mg", "C", "C", "C", "O", "O", "O", "O", "O", "O", "O", "O", "O", "O", "O", "O", "O", "O", "O", "O", "O", "O", "Mg", "Mg", "Mg", "C", "C", "C", "Mg", "Mg", "Mg", "C", "C", "C", "O", "O", "O", "O", "O", "O", "O", "O", "O", "O", "O", "O", "O", "O", "O", "O", "O", "O", "Mg", "Mg", "Mg", "C", "C", "C", "Mg", "Mg", "Mg", "C", "C", "C", "O", "O", "O", "O", "O", "O", "O", "O", "O", "O", "O", "O", "Ag", "Ag", "Ag", "Ag", "Ag", "Ag", "Ag", "Ag", "Ag", "Ag", "Ag", "Ag", "Ag", "Ag", "Ag", "Ag", "Ag", "Ag", "Ag", "Ag", "Ag", "Ag", "Ag", "Ag", "Ag", "Ag", "Ag", "Ag", "Ag", "Ag", "Ag", "Ag", "Ag", "Ag", "Ag", "Ag", "Ag", "Ag", "Ag", "Ag", "Ag", "Ag", "Ag", "Ag", "Ag", "Ag", "Ag", "Ag", "Ag", "Ag", "Ag", "Ag", "Ag", "Ag", "Ag", "Ag"], "positions_angstrom": [[-0.12, -7.448, 5.5], [-2.6, -3.544, 5.5], [2.36, -11.353, 5.5], [3.719, -6.702, 5.5], [1.239, -2.798, 5.5], [6.199, -10.607, 5.5], [0.7, -10.555, 6.334], [-1.781, -6.651, 6.334], [-4.261, -2.746, 6.334], [0.936, -7.577, 6.169], [-1.545, -3.673, 6.169], [3.416, -11.482, 6.169], [3.736, -8.545, 6.333], [1.256, -4.64, 6.333], [6.216, -12.449, 6.333], [-2.785, -8.493, 6.12], [-5.265, -4.589, 6.12], [-0.305, -12.398, 6.12], [-2.095, -9.597, 6.169], [-4.575, -5.692, 6.169], [0.385, -13.501, 6.169], [1.641, -8.671, 6.12], [-0.839, -4.767, 6.12], [4.121, -12.576, 6.12], [-1.046, -9.633, 6.952], [-3.526, -5.728, 6.952], [1.434, -13.537, 6.952], [1.349, -6.612, 6.953], [-1.131, -2.708, 6.953], [3.829, -10.517, 6.953], [3.659, -7.862, 8.246], [1.178, -3.957, 8.246], [6.139, -11.766, 8.246], [-1.194, -7.012, 8.247], [-3.675, -3.108, 8.247], [1.286, -10.917, 8.247], [1.916, -6.986, 8.938], [-0.565, -3.082, 8.938], [4.396, -10.891, 8.938], [4.709, -7.964, 8.981], [2.228, -4.06, 8.981], [7.189, -11.869, 8.981], [-1.143, -8.962, 8.938], [-3.623, -5.058, 8.938], [1.338, -12.867, 8.938], [1.639, -9.923, 8.982], [-0.841, -6.018, 8.982], [-3.321, -2.114, 8.982], [0.95, -8.84, 8.958], [-1.53, -4.935, 8.958], [3.431, -12.744, 8.958], [2.916, -5.144, 8.958], [0.436, -1.239, 8.958], [5.396, -9.048, 8.958], [0.198, -6.115, 9.723], [-2.282, -2.211, 9.723], [2.678, -10.02, 9.723], [-1.084, -10.888, 9.723], [-3.564, -6.983, 9.723], [1.397, -14.792, 9.723], [2.53, -7.363, 10.927], [0.049, -3.461, 10.924], [5.01, -11.268, 10.926], [-1.224, -8.245, 10.927], [-3.705, -4.342, 10.924], [1.255, -12.151, 10.926], [-0.477, -11.273, 11.708], [-2.956, -7.368, 11.709], [-5.438, -3.464, 11.706], [-0.192, -8.342, 11.683], [-2.672, -4.438, 11.678], [2.288, -12.247, 11.681], [2.586, -9.305, 11.71], [0.107, -5.401, 11.707], [5.068, -13.208, 11.708], [2.88, -6.389, 11.683], [0.4, -2.485, 11.678], [5.361, -10.292, 11.681], [2.192, -5.304, 11.707], [-0.288, -1.4, 11.7], [4.673, -9.207, 11.701], [0.496, -9.427, 11.705], [-1.982, -5.522, 11.7], [2.978, -13.331, 11.702], [3.923, -6.495, 12.428], [1.443, -2.591, 12.422], [6.403, -10.399, 12.426], [0.154, -7.353, 12.428], [-2.325, -3.448, 12.421], [2.634, -11.259, 12.426], [-2.383, -7.748, 13.713], [-4.873, -3.842, 13.706], [0.091, -11.653, 13.718], [2.48, -8.632, 13.703], [0.008, -4.725, 13.714], [4.968, -12.531, 13.709], [0.75, -7.708, 14.368], [-1.729, -3.814, 14.356], [3.234, -11.621, 14.362], [3.537, -8.676, 14.466], [1.061, -4.762, 14.48], [6.02, -12.584, 14.476], [-2.297, -9.705, 14.368], [-4.778, -5.795, 14.355], [0.183, -13.616, 14.366], [0.5, -10.68, 14.481], [-1.982, -6.769, 14.473], [-4.459, -2.871, 14.471], [-0.203, -9.589, 14.535], [-2.688, -5.679, 14.512], [2.276, -13.494, 14.528], [1.748, -5.864, 14.543], [-0.734, -1.972, 14.52], [4.227, -9.777, 14.511], [-0.922, -6.879, 15.153], [-3.395, -2.991, 15.138], [1.566, -10.802, 15.152], [3.876, -7.666, 15.142], [1.408, -3.744, 15.142], [6.364, -11.577, 15.159], [-5.258, -7.092, 17.783], [-9.734, -8.771, 17.802], [-8.066, -6.536, 17.823], [-4.099, -9.893, 17.803], [-2.427, -7.676, 17.826], [-6.928, -9.323, 17.788], [-2.927, -12.658, 17.824], [-1.278, -10.415, 17.83], [-5.747, -12.116, 17.832], [-1.777, -15.437, 17.833], [-0.114, -13.21, 17.843], [-4.596, -14.891, 17.777], [1.05, -16.009, 17.76], [-3.448, -17.657, 17.804], [-6.868, -7.666, 20.136], [-5.214, -5.424, 20.122], [-9.692, -7.096, 20.147], [-5.722, -10.435, 20.142], [-4.058, -8.21, 20.141], [-8.538, -9.889, 20.143], [-4.551, -13.242, 20.145], [-2.899, -11.002, 20.158], [-7.378, -12.673, 20.161], [-3.41, -16.02, 20.143], [-1.736, -13.784, 20.16], [-0.074, -11.55, 20.147], [-0.582, -16.584, 20.143], [1.086, -14.366, 20.14], [-8.485, -8.229, 22.473], [-6.821, -5.998, 22.473], [-5.157, -3.766, 22.473], [-7.329, -11.018, 22.473], [-5.666, -8.786, 22.473], [-4.002, -6.555, 22.473], [-6.174, -13.806, 22.473], [-4.51, -11.575, 22.473], [-2.846, -9.344, 22.473], [-5.018, -16.595, 22.473], [-3.355, -14.364, 22.473], [-1.691, -12.133, 22.473], [-2.199, -17.153, 22.473], [-0.536, -14.922, 22.473], [-5.496, -7.113, 24.826], [-9.979, -8.786, 24.826], [-8.315, -6.555, 24.826], [-4.341, -9.902, 24.826], [-2.677, -7.671, 24.826], [-7.16, -9.344, 24.826], [-3.185, -12.691, 24.826], [-1.522, -10.46, 24.826], [-6.004, -12.133, 24.826], [-2.03, -15.48, 24.826], [-0.366, -13.249, 24.826], [-4.849, -14.922, 24.826], [0.789, -16.038, 24.826], [-3.694, -17.711, 24.826]]}, "run_times": ["search of a film's placings with PET-MAD (176 atoms): 110 s on 16 vCPUs (AMD EPYC).", "r²SCAN+rVV10 relaxation of a slab, 5 runs (56 to 176 atoms): 61 to 615 s each on 16 vCPUs (AMD EPYC, Intel Xeon).", "r²SCAN+rVV10 levels of a slab (176 atoms): 194 s on 16 vCPUs (Intel Xeon)."]}